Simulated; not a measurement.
{"formula": "Ce3PuO7", "space_group": "Cmcm", "property": "plasma frequency and Fermi velocity", "method": {"name": "r²SCAN+U (U = 1 eV on Ce and 1 eV on Pu)", "program": "The DFT code and BoltzTraP2 26.3.1", "known_error": "In our tests on 28 metals, its plasma frequencies missed the measured ones by 13% in the median and were mostly too high, most of all in the magnets Fe and FeSn, at 1.7 and 2.6 times the measured."}, "notes": ["BoltzTraP2 interpolated the bands from 280 irreducible k-points. The sums over the Fermi surface are at 300 K, without spin–orbit coupling. The plasma frequency is Drude's, unscreened. All electrons are taken to have one mean free path λ, which isn't calculated. Correlations that make electrons heavier are left out.", "In reality an actinide's 5f bands are much changed by spin–orbit coupling and by correlation, which are left out, so these figures are only a rough guide wherever those bands reach the Fermi level.", "These figures depend on the U, and this method can leave a real Mott insulator metallic.", "These are the figures of the magnetic order that is given, and can change much with that order.", "Where Ce's 4f states lie at the Fermi level, their correlation can make the real velocity and plasma frequency far lower.", "The remaining notes are on the crystal's structure and ground state.", "r²SCAN+U can choose the wrong magnetic order, or give one to a crystal that really has none."], "caution": "The crystal's structure or ground state is in some doubt; see the notes after the results.", "structure": {"cell": {"a": 7.854, "b": 11.063, "c": 7.775}, "sites": [["Ce", "4a", 0, 0, 0], ["Ce", "8g", 0.2335, 0.2615, 0.25], ["Pu", "4b", 0, 0.5, 0], ["O", "4c", 0, 0.1353, 0.25], ["O", "4c", 0, 0.3996, 0.25], ["O", "4c", 0, 0.8641, 0.25], ["O", "16h", 0.2184, 0.3746, 0.5263]], "relaxed_in": "r²SCAN+U (U = 1 eV on Ce and 1 eV on Pu)", "starting_structure": "a calculated one from the Alexandria database"}, "values": {"plasma_frequency_eV": 0.32, "rms_fermi_velocity_1e5_m_per_s": 0.21, "resistivity_times_mean_free_path_1e-16_ohm_m2": 114, "lowest_plasma_frequency_eV": 0.21, "highest_plasma_frequency_eV": 0.44, "resistivity_times_mean_free_path_along_best_axis_1e-16_ohm_m2": 57.7, "resistivity_times_mean_free_path_along_worst_axis_1e-16_ohm_m2": 260, "spin_polarisation_of_current_percent": 100}, "ground_state": {"method": "r²SCAN+U", "program": "dft", "energy_above_hull_meV_per_atom": 32, "magnetic_order": "ferromagnetic", "kind_of_order_is_decided_in_this_method": false}, "notes_on_the_results": {"notes": ["The plasma frequency is 0.44 eV along a, 0.26 along c and 0.21 along b, with a root mean square of 0.32.", "The resistivity times λ is 57.7 × 10⁻¹⁶ Ω m² along a, 192 along c and 260 along b, with a harmonic mean of 114.", "The mean plasma frequency is 0.32 eV for the majority spin and 0.00 eV for the minority spin, which add in squares. In these sums the two spins have 1.30 and 0.00 states per eV and atom. With one relaxation time, the current's spin polarisation is 100%, in favour of the majority spin.", "The remaining notes are on the crystal's structure and ground state.", "The ground state's moments on plutonium are the spins alone, without the orbital moments that spin–orbit coupling brings. The real moments on plutonium, and their order, may be quite different, or they may vanish.", "The magnetic order is undecided, since the lowest states are too close to rank with confidence.", "The ground state's Fermi level lies less than 0.1 eV below a gap of about 0.5 eV, with 2 holes between them for every 22 atoms.", "The crystal comes out as a metal with its U, which suits insulators: a U favours moments, and an order of charges or orbitals that would open a gap can be missed."]}, "run_times": {"this_property": ["r²SCAN+U single point with band energies, 5 runs (22 atoms, 300 k-points, spin-polarised): from 2.0 min (bands at 108 k-points) to 12 min (bands at 280 k-points) on 16 vCPUs, summing to 34 min.", "BoltzTraP2, band interpolation and Boltzmann transport, 3 runs (22 atoms, 6 bands): from 2 s (48 irreducible k-points) to 4 s (280 irreducible k-points) on 4 vCPUs (AMD EPYC), summing to 9 s.", "Together these used 9.0 vCPU-hours."]}}